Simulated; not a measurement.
{"material": "amorphous Si₇₈B₁₃Al₉ oxynitride with 10% N", "nominal_atomic_percent": {"Al": 3.21, "B": 4.64, "N": 6.43, "O": 57.86, "Si": 27.86}, "how_its_cells_were_made": "The learned potential PET-MAD-S 1.6 cooled 6 melts of about 98 atoms (starting temperature 4300 to 4400 K) at 120 K/ps, with its pressure corrected to DFT's, to 45% of their starting temperature, and then to 300 K in a few ps. VASP, in r²SCAN+rVV10 without spin, then relaxed each glass's atoms and volume at 0 K. Springs kept the hot anions from pairing. So fast a quench leaves more disorder than a real glass has, and the composition may really crystallise or unmix.", "caution": "Some of these results are doubtful; see the notes after them.", "cells": 6, "density": {"method": "The volume that VASP's r²SCAN+rVV10 gave after the learned potential's quench.", "known_error": "It was 4% from the measured density (root mean square) in 45 oxide glasses and dense films.", "g_per_cm3": 2.3}, "thermal_conductivity": {"method": "Calculated by the harmonic theory of Allen and Feldman, in r²SCAN+rVV10 without spin, by our plane-wave PAW DFT code. That relaxed each cell's atoms again at its volume, to 0.003 eV/Å, and found its force constants by perturbation theory, at 500 eV and Γ. They were interpolated to 4×4×4 wavevectors, with the long-ranged forces of the Born charges. A mode's diffusivity sums its couplings to the others by the heat flux, and we gave that sum's delta function a Gaussian's standard deviation of 1.5 to 1.6 meV, which is four spacings of the lower half of the modes. The modes have Bose–Einstein statistics, and the structure is frozen at every temperature. Anharmonicity, the long free paths of sound waves, any electrons' heat and a film's interfaces are left out.", "known_error": "It usually reads low, and it failed its check on films. For about 55 bulk oxide glasses at room temperature, it gave a median 0.8 of the measured value, and 0.65 to 1.1 for eight in ten. About a quarter of those were measured as diffusivities, which we multiplied by our own heat capacities. For 19 oxide and nitride films the median was 0.8 too, but that range was 0.5 to 1.6, and it predicted the changes between one laboratory's films no better than assuming none. In–Zn and In–Ga–Zn oxides read 0.45 to 0.75, and no oxide of Hf or Zr could be checked. Other temperatures are nearly unchecked, and the cold values can be much lower still, as Si₃N₄'s was at 100 K.", "numerical_tests": "In tests on three to fourteen oxide cells each, other k-points, a higher cutoff or HSE06 moved the value at 300 K by under 2%. Twice the atoms moved Al₂O₃'s by 2%, and SiO₂'s by −1 ± 8%. VASP's force constants, with our own sum, agreed within 3% in two cells.", "cautions": ["Some of these results are doubtful; see the notes after them."], "at_300_k_w_per_m_k": 0.888, "its_standard_error_over_the_cells": 0.04, "by_cell_at_300_k_w_per_m_k": {"1": 0.793, "2": 0.923, "3": 0.846, "4": 1.06, "5": 0.853, "6": 0.857}, "thermal_diffusivity_at_300_k_mm2_per_s": 0.514, "by_temperature_w_per_m_k": {"100 K": 0.425, "150 K": 0.602, "200 K": 0.727, "250 K": 0.819, "300 K": 0.888, "400 K": 0.984, "500 K": 1.04, "600 K": 1.08}, "notes_on_the_results": {"cautions": ["In cell 1, some interpolated modes away from Γ are imaginary, and are left out."]}}, "minimum_thermal_conductivity": {"method": "Cahill and Pohl's formula, for comparison, with the speeds of sound from Voigt's averages of VASP's r²SCAN+rVV10 elastic constants. For those a learned potential proposed how the ions follow a strain.", "known_error": "For about 75 oxides and nitrides, the value at 300 K was a median 1.0 times the measured one, and 0.7 to 1.6 for eight in ten. Such cells' Young's moduli average about a fifth under the measured ones, so the speeds are probably a tenth low.", "longitudinal_and_transverse_speeds_km_per_s": [6.0, 3.55], "at_300_k_w_per_m_k": 1.1, "at_high_temperature_w_per_m_k": 1.3}, "thermodynamics": {"method": "Our harmonic sums over the same r²SCAN+rVV10 modes of our DFT code, at constant volume.", "known_error": "They weren't checked against measurements. They leave out anharmonicity, expansion, the glass transition and the configurational entropy.", "heat_capacity_j_per_g_k": {"100 K": 0.259, "150 K": 0.412, "200 K": 0.544, "250 K": 0.655, "300 K": 0.75, "400 K": 0.896, "500 K": 0.997, "600 K": 1.07}, "vibrational_entropy_at_300_k_j_per_k_and_mole_of_atoms": 13.5, "zero_point_energy_mev_per_atom": 107.0}, "vibrations": {"method": "Our sums over the same harmonic r²SCAN+rVV10 modes and Allen–Feldman diffusivities of our DFT code, with the cells pooled. A participation ratio is 1 where all atoms share a mode's energy equally.", "known_error": "They weren't checked against measurements. In four cells of various glasses, VASP's wavenumbers agreed within about 5 cm⁻¹ (root mean square). So small a cell describes the lowest band poorly, and overstates a localised mode's participation ratio.", "columns": ["per cent of the modes", "their mean diffusivity in mm²/s", "per cent of the conductivity at 300 K", "their mean participation ratio at Γ", "per cent of the infrared intensity at Γ, by the Born charges of every cell"], "by_wavenumber_per_cm": {"0 to 100": [5.3, 0.931, 16.2, 0.44, 0.1], "100 to 200": [11.2, 0.752, 26.9, 0.47, 0.3], "200 to 300": [11.8, 0.595, 20.8, 0.46, 1.0], "300 to 400": [12.6, 0.465, 15.6, 0.47, 3.9], "400 to 500": [11.2, 0.338, 8.8, 0.44, 8.7], "500 to 600": [6.0, 0.28, 3.3, 0.37, 2.7], "600 to 700": [6.0, 0.326, 3.1, 0.32, 3.6], "700 to 800": [6.9, 0.291, 2.5, 0.31, 6.2], "800 to 900": [6.6, 0.169, 1.1, 0.22, 9.0], "900 to 1000": [4.2, 0.084, 0.3, 0.1, 10.8], "1000 to 1100": [7.4, 0.172, 0.7, 0.18, 29.7], "1100 to 1200": [6.5, 0.255, 0.7, 0.18, 12.1], "1200 to 1300": [2.1, 0.148, 0.1, 0.08, 3.3], "1300 to 1400": [1.0, 0.107, 0.0, 0.04, 2.9], "1400 to 1500": [0.5, 0.077, 0.0, 0.03, 2.5], "1500 to 1600": [0.4, 0.05, 0.0, 0.02, 1.3], "1900 to 2000": [0.2, 0.024, 0.0, 0.02, 0.8], "2000 to 2100": [0.2, 0.038, 0.0, 0.02, 1.2]}}, "dielectric_response": {"method": "Perturbation theory in r²SCAN+rVV10 by our DFT code, on a shifted 2×2×2 mesh, with the ions' part from the harmonic modes at Γ. One soft mode can dominate that part in a cell, so these are medians over every cell.", "known_error": "These weren't themselves checked against measurements. In 356 oxide cells both constants were a median 2% above those of a method in VASP, whose static constant erred by about 25% against measured oxides. That one was 1.6 to 1.8 times too high for five of nine films with much La or Zr, and only 0.4 to 0.6 of the four highest measured constants, those of Nb₂O₅, SrTa₂O₆, LaLuO₃ and a bismuth borate.", "electronic_dielectric_constant": 2.3, "static_dielectric_constant": 4.27, "mean_born_charges_e": {"Al": 2.65, "B": 2.04, "N": -1.85, "O": -1.64, "Si": 3.18}}, "notes_on_the_results": {"caution": ["In these cells, as last relaxed in r²SCAN+rVV10 by our DFT code, boron has only two neighbours within 2 Å at 6 of 27 sites. The learned potential's fast quench often leaves such atoms, which a real glass needn't have. In r²SCAN+rVV10, cells with them typically have a harmonic mode at 1,800 to 2,100 cm⁻¹, which cells without them lack."]}, "run_times": ["r²SCAN+rVV10 relaxation, perturbation theory with a field and Allen–Feldman sums in our DFT code, 6 runs (98 to 101 atoms): 383 to 442 s each on 16 vCPUs (AMD EPYC)."]}